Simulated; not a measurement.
{"formula": "Mg2IrAl3", "space_group": "R-3m", "property": "plasma frequency and Fermi velocity", "method": {"name": "r²SCAN", "program": "The DFT code and BoltzTraP2 26.3.1", "known_error": "In our tests on 28 metals, its plasma frequencies missed the measured ones by 13% in the median and were mostly too high, most of all in the magnets Fe and FeSn, at 1.7 and 2.6 times the measured."}, "notes": ["BoltzTraP2 interpolated the bands from 580 irreducible k-points. The sums over the Fermi surface are at 300 K, without spin–orbit coupling. The plasma frequency is Drude's, unscreened. All electrons are taken to have one mean free path λ, which isn't calculated. Correlations that make electrons heavier are left out."], "values": {"plasma_frequency_eV": 4.64, "rms_fermi_velocity_1e5_m_per_s": 6.73, "resistivity_times_mean_free_path_1e-16_ohm_m2": 16.8, "lowest_plasma_frequency_eV": 4.51, "highest_plasma_frequency_eV": 4.9, "resistivity_times_mean_free_path_along_best_axis_1e-16_ohm_m2": 15.4, "resistivity_times_mean_free_path_along_worst_axis_1e-16_ohm_m2": 17.6}, "structure": {"cell": {"a": 5.257, "c": 12.479}, "sites": [["Mg", "6c", 0, 0, 0.3712], ["Ir", "3a", 0, 0, 0], ["Al", "9d", 0.5, 0, 0.5]], "relaxed_in": "r²SCAN", "starting_structure": "a calculated one from the Alexandria database"}, "ground_state": {"method": "r²SCAN", "program": "dft", "energy_above_hull_meV_per_atom": 54, "magnetic_order": "none"}, "notes_on_the_results": {"notes": ["The plasma frequency is 4.51 eV in the ab plane and 4.90 along c, with a root mean square of 4.64. On their own k-mesh, these sums have 0.30 states per eV and atom at the Fermi level.", "The resistivity times λ is 17.6 × 10⁻¹⁶ Ω m² in the ab plane and 15.4 along c, with a harmonic mean of 16.8.", "The remaining notes are on the crystal's structure and ground state.", "Another structure of this formula, one from Alexandria in space group P6_3/mmc, lies 42 meV per atom below the crystal."]}, "run_times": {"this_property": ["r²SCAN single point with band energies, 4 runs (6 atoms, 8×8×8 k-mesh): from 8 s to 21 s (both of those: bands at 320 k-points) on 4 vCPUs, summing to 58 s.", "r²SCAN single point with band energies (6 atoms, 8×8×8 k-mesh, bands at 580 k-points): 4 s on 16 vCPUs (AMD EPYC).", "BoltzTraP2, band interpolation and Boltzmann transport, 3 runs (6 atoms, 3 bands): from 7 s (85 irreducible k-points) to 9 s (580 irreducible k-points) on 4 vCPUs (AMD EPYC), summing to 23 s.", "Together these used 6.5 vCPU-minutes."]}}